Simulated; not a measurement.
{"formula": "Tl2AgUS4", "space_group": "P2/m", "property": "Bader charges", "method": {"name": "r²SCAN+rVV10, with Bader's analysis of the density", "program": "our DFT code", "known_error": "In our tests on over 100 crystals, our DFT code's and VASP's mean charges of an element differed by 0.01 e in the median, and by about 0.3 e at most, in perchlorates, where our DFT code's match a calculation with all the electrons."}, "notes": ["Sites are numbered by element in the order of the structure's list, and are given only where an element's atoms differ by 0.05 e or more.", "A Bader charge is not an oxidation state: in a salt it's usually smaller, and in an alloy it also counts how the atoms share the space.", "Our own script averages the atoms' charges, and gives any maximum of the density on a bond between two like atoms of a non-metal or metalloid to those atoms.", "The values leave out spin–orbit coupling.", "The remaining notes are on the crystal's structure and ground state.", "A partly filled 5f shell has several states in r²SCAN, and a calculation can end in one that is up to 0.1 eV per atom above the lowest, with another gap and another ranking of the magnetic orders.", "The ground state's moments on uranium are the spins alone, without the orbital moments that spin–orbit coupling brings. The real moments on uranium, and their order, may be quite different, or they may vanish.", "r²SCAN puts the filled 5f levels of uranium too high and the empty ones too low, so the real gap may be much wider than r²SCAN's.", "r²SCAN+rVV10 can choose the wrong magnetic order, or give one to a crystal that really has none."], "caution": "The crystal's structure or ground state is in some doubt; see the notes after the results.", "values": {"mean_charges_e": {"Tl": 0.6, "Ag": 0.5, "U": 2.14, "S": -0.96}, "charges_of_unlike_sites_e": {"S1": -0.92, "S2": -1.0}, "mean_basin_volumes_Å3": {"Tl": 28.0, "Ag": 18.5, "U": 18.6, "S": 25.3}}, "structure": {"cell": {"a": 6.39, "b": 4.068, "c": 7.823, "beta": 107.14}, "sites": [["Tl", "1a", 0, 0, 0], ["Tl", "1e", 0.5, 0.5, 0], ["Ag", "1f", 0, 0.5, 0.5], ["U", "1g", 0.5, 0, 0.5], ["S", "2m", 0.2576, 0, 0.7058], ["S", "2n", 0.2743, 0.5, 0.302]], "relaxed_in": "r²SCAN+rVV10", "starting_structure": "a calculated one from the Alexandria database"}, "ground_state": {"method": "r²SCAN+rVV10", "program": "our DFT code", "energy_above_hull_meV_per_atom": 18, "magnetic_order": "ferromagnetic", "kind_of_order_is_decided_in_this_method": false}, "notes_on_the_results": {"notes": ["The remaining notes are on the crystal's structure and ground state.", "The magnetic order is undecided, since the states that were compared may fill their orbitals differently."]}, "run_times": {"this_property": ["Our DFT code, r²SCAN+rVV10 single point with Bader charges (8 atoms, 480 k-points, spin-polarised): 74 s on 16 vCPUs (Intel Xeon)."]}}